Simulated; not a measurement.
{"formula": "NaAgRuCl6", "space_group": "P-31c", "property": "refractive index and optical absorption", "method": {"name": "r²SCAN by independent particles, moved to HSE06's gap, without excitons, local fields, phonons or spin–orbit coupling", "program": "dft", "known_error": "We have no test on magnets, and in our tests on 54 other crystals with direct gaps over 1.2 eV, it missed the refractive index measured below the gap by 3% on average."}, "notes": ["The onsets share the error of HSE06's gap. In our one test on a magnet of a 4d or 5d metal HSE06's gap was about 2 eV wider than the measured one, and in 44 magnetic insulators of 3d metals it missed by 0.7 eV on average.", "The remaining notes are on the crystal's structure and ground state.", "r²SCAN can choose the wrong magnetic order, or give one to a crystal that really has none."], "caution": "Some of these results are doubtful; see the notes after them.", "structure": {"cell": {"a": 6.558, "c": 11.309}, "sites": [["Na", "2c", "1/3", "2/3", 0.25], ["Ag", "2b", 0, 0, 0], ["Ru", "2d", "2/3", "1/3", 0.25], ["Cl", "12i", 0.0437, 0.374, 0.629]], "relaxed_in": "r²SCAN", "starting_structure": "a calculated one from the Alexandria database"}, "values": {"refractive_index_at_long_wavelengths": 2.29, "electronic_permittivity": 5.24, "refractive_index_at_589_nm": 2.4, "refractive_index_at_589_nm_by_polarisation": {"across c": 2.22, "along c": 2.72}, "birefringence_at_long_wavelengths": 0.109, "birefringence_at_589_nm": 0.629, "abbe_number": null, "onset_of_direct_absorption_at_1_per_μm_eV": 1.46, "onset_above_band_gap_eV": 0.04, "onset_of_direct_absorption_at_10_per_μm_eV": 1.83, "direct_absorption_at_589_nm_per_μm": 2.8, "efficiency_of_an_ideal_solar_cell_0.5_μm_thick_by_direct_absorption_percent": 31.1}, "ground_state": {"method": "r²SCAN", "program": "dft", "energy_above_hull_meV_per_atom": 19, "magnetic_order": "antiferromagnetic", "kind_of_order_is_decided_in_this_method": false}, "notes_on_the_results": {"notes": ["Every transition is moved up by 1.25 eV, which makes the least direct gap 1.46 eV, as in HSE06. The band gap in HSE06 is 1.43 eV, and without phonons nothing is absorbed between the two.", "The transition across r²SCAN's least direct gap, at M, is weak: its Kane energy 2|p|²/m is 0.03 eV, as a mean over polarisations (0.04 across c and 0.00 along c). No transition at that point up to 3.0 eV higher has a mean Kane energy of 1 eV.", "Some polarisation reaches 1 per μm at 1.46 eV, and at 1.63 eV all of them do, a spread of 0.16 eV. By axis, it is first reached at 1.46 eV across c and 1.62 eV along c.", "Up to 8 eV, the mean ε₂, smoothed by 0.1 eV, has 5 peaks, of which the lowest in energy and the most prominent are 2.6 at 1.8 eV, 3.1 at 3.0 eV, 3.9 at 3.9 eV and 3.5 at 7.3 eV.", "Light of 589 nm lies above the direct gap, so the index there is the real part of a complex one, which we haven't tested and which can change fast with the wavelength. The mean index rises by 0.1407 from 656 to 486 nm, for an Abbe number of 10.0, which doesn't count, since the crystal absorbs at or near those wavelengths.", "Sunlight (AM1.5G) offers 31.8 mA/cm² above the band gap of 1.43 eV, of which a film 500 nm thick on a mirror, with no reflection at its front, absorbs 29.9. With only the radiative loss of a perfect absorber with that gap, a film's efficiency would be 31.1%. That is as uncertain as the absorption near the edge.", "The shift exceeds the gap that it corrects, so the strength of the absorption near the edge is uncertain. Where that absorption is strong, the index is uncertain too, even at long wavelengths. In a magnet one shift for all transitions is crude, and those within an ion's own shell, which colour many such crystals, are missing. Its magnetic order, with its orbitals, has less symmetry than the given structure, and so adds to any difference between polarisations. Domains, or warmth, would average that part out.", "The order of its spins splits polarisations that the given structure makes alike, so the spread of the onsets is unsure, and the birefringence may owe something to that order.", "The remaining notes are on the crystal's structure and ground state.", "The magnetic order is undecided, since the lowest states are too close to rank with confidence.", "A distortion to a lower symmetry strains the crystal by up to 0.5% and shifts atoms by up to 0.04 Å, which is averaged out in the structure that is given.", "Without a U, the gap in r²SCAN of a compound with moments on an open d shell can be several times too narrow.", "The ground state leaves out spin–orbit coupling, which is strong on Ru, and can change or remove the moments, and with them the order and any gap."]}, "run_times": {"this_property": ["HSE06 single point with band energies (18 atoms, 24 k-points, bands at 3 k-points, spin-polarised): 2.5 min on 16 vCPUs (Intel Xeon).", "r²SCAN single point with independent-particle optics (18 atoms, 96 k-points, 24-point k-mesh for the optics, 174 bands, k·p interpolation between the k-points, spin-polarised): 2.2 min on 16 vCPUs (Intel Xeon).", "r²SCAN single point with independent-particle optics (18 atoms, 96 k-points, 1 k-point for the optics, 33 empty bands, spin-polarised): 2.9 min on 16 vCPUs (Intel Xeon).", "Together these used 2.0 vCPU-hours."]}}